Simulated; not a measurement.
{"formula": "Fr2PaF6", "space_group": "P-3m1", "property": "electric field gradients and quadrupole couplings", "method": {"name": "r²SCAN", "program": "dft", "known_error": "In our tests on 74 crystals, none a known magnet or with a U, 83 quadrupole couplings lay typically 10% from the measured ones, but small ones can be far off, and in four salts with nearly degenerate d orbitals Fe's Mössbauer splittings were mostly 1.6 to 3 times too large."}, "notes": ["The gradients are for atoms at rest. Vzz is the tensor's principal value of largest size.", "Spin–orbit coupling is left out, which can move the gradients at and beside Pa. In our tests it moved some heavy elements' by next to nothing, and Bi's in Bi₂Se₃ by over half.", "We haven't compared a gradient at Fr with measurement, so the known error doesn't cover it.", "The gradients are those of the magnetic state, whose order, uneven filling of the orbitals or slight distortion can give a site a gradient or an asymmetry that the structure's symmetry forbids. Where it makes a site's atoms differ, the largest is given.", "The remaining notes are on the crystal's structure and ground state.", "Nearly all the compounds of Fr from which the hull is built are copies of like elements' compounds, so a missing competing phase is likelier than usual.", "Few compounds of Pa have been made, so a missing competing phase is likelier than usual.", "A partly filled 5f shell has several states in r²SCAN, and a calculation can end in one that is up to 0.1 eV per atom above the lowest, with another gap and another ranking of the magnetic orders.", "r²SCAN puts the filled 5f levels of protactinium too high and the empty ones too low, so the real gap may be much wider than r²SCAN's, as it was by 1.5 to 2 eV in our tests of three dioxides.", "With spin–orbit coupling a gap in r²SCAN is usually too narrow, so it needn't be nearer the real one than the gap without.", "r²SCAN can choose the wrong magnetic order, or give one to a crystal that really has none."], "caution": "The crystal's structure or ground state is in some doubt; see the notes after the results.", "structure": {"cell": {"a": 6.778, "c": 5.035}, "sites": [["Fr", "2d", "1/3", "2/3", 0.2981], ["Pa", "1a", 0, 0, 0], ["F", "6i", 0.1584, 0.8416, 0.7669]], "relaxed_in": "r²SCAN", "starting_structure": "a guess, made by putting other elements into another crystal's structure, with its cell estimated from like compounds, by learned potentials and a fit to DFT's volumes"}, "values": {"sites": {"Fr": {"Vzz_1e21_V_per_m2": -9.04, "asymmetry": 0.0}, "Pa": {"Vzz_1e21_V_per_m2": null}, "F": {"Vzz_1e21_V_per_m2": 1.14, "asymmetry": 0.44, "Vzz_axis": "towards a neighbouring Pa"}}}, "ground_state": {"method": "r²SCAN", "program": "dft", "energy_above_hull_meV_per_atom": 0, "magnetic_order": "ferromagnetic", "kind_of_order_is_decided_in_this_method": false}, "notes_on_the_results": {"notes": ["In 10²¹ V/m², Vzz comes out as +28.1 (asymmetry 0.00) at Pa. That isn't given as a value, since the f shell may be partly filled, and this calculation can't be relied on for which of its orbitals are filled.", "By Löwdin's projections, F's p orbital along the axis of Vzz holds 1.85 electrons, and the two across it 1.88 each on average. These counts move charge from anions to cations, so they compare only between sites with like neighbours, and to about 0.03 electron. In our tests an imbalance of under 0.2 electron followed the gradient poorly.", "The remaining notes are on the crystal's structure and ground state.", "The ground state's moments on protactinium are the spins alone, without the orbital moments that spin–orbit coupling brings. The real moments on protactinium, and their order, may be quite different, or they may vanish.", "The magnetic order is undecided, since the lowest states are too close to rank with confidence.", "The gap depends on the order: in r²SCAN and on the same k-points, another state, with opposed spins and no net moment, has a gap that is 0.06 eV wider."]}, "run_times": {"this_property": ["r²SCAN single point with electric field gradients (9 atoms, 288 k-points, spin-polarised): 70 s on 4 vCPUs (Intel Xeon).", "r²SCAN single point (9 atoms, 288 k-points, spin-polarised): 78 s on 4 vCPUs (Intel Xeon).", "Together these used 9.9 vCPU-minutes."]}}